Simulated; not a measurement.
{"formula": "Mg6Ni2Sn", "space_group": "Immm", "property": "electric field gradients and quadrupole couplings", "method": {"name": "r²SCAN", "program": "our DFT code", "known_error": "In our tests on 74 crystals, 83 quadrupole couplings of various elements lay typically 10% from the measured ones, and within 25% four times in five, though small ones can be far off."}, "notes": ["The gradients are for atoms at rest. Vzz is the tensor's principal value of largest size. A coupling is the size of eQVzz/h, for the isotope's tabulated quadrupole moment Q (Stone, IAEA, INDC(NDS)-0833, 2021). A site's number counts its element's sites in the structure's order.", "Spin–orbit coupling is left out, which can move the gradients at and beside Sn. In our tests it moved some heavy elements' by next to nothing, and Bi's in Bi₂Se₃ by over half."], "caution": "Some of these results are doubtful; see the notes after them.", "values": {"sites": {"Mg1": {"Vzz_1e21_V_per_m2": -0.4, "asymmetry": 0.89, "Vzz_axis": "at 30° to its shortest bond (to Ni)", "isotope": "25Mg", "quadrupole_coupling_size_MHz": 1.93, "highest_NQR_line_MHz": 0.519}, "Mg2": {"Vzz_1e21_V_per_m2": 1.29, "asymmetry": 0.14, "Vzz_axis": "along b", "isotope": "25Mg", "quadrupole_coupling_size_MHz": 6.22, "highest_NQR_line_MHz": 1.86}, "Mg3": {"Vzz_1e21_V_per_m2": -2.1, "asymmetry": 0.05, "Vzz_axis": "at 25° to its shortest bond (to Ni)", "isotope": "25Mg", "quadrupole_coupling_size_MHz": 10.1, "highest_NQR_line_MHz": 3.03}, "Ni1": {"Vzz_1e21_V_per_m2": -2.05, "asymmetry": 0.13, "isotope": "61Ni", "quadrupole_coupling_size_MHz": 8.03, "highest_NQR_line_MHz": 4.03}, "Ni2": {"Vzz_1e21_V_per_m2": 2.24, "asymmetry": 0.88, "isotope": "61Ni", "quadrupole_coupling_size_MHz": 8.78, "highest_NQR_line_MHz": 4.92}, "Sn1": {"Vzz_1e21_V_per_m2": 4.25, "asymmetry": 0.43}, "Sn2": {"Vzz_1e21_V_per_m2": -5.71, "asymmetry": 0.17}}}, "structure": {"cell": {"a": 8.239, "b": 8.912, "c": 9.363}, "sites": [["Mg", "8l", 0, 0.187, 0.167], ["Mg", "8m", 0.2869, 0, 0.2508], ["Mg", "8n", 0.3164, 0.2868, 0], ["Ni", "4e", 0.1674, 0, 0], ["Ni", "4i", 0, 0, 0.3775], ["Sn", "2b", 0, 0.5, 0.5], ["Sn", "2d", 0.5, 0, 0.5]], "relaxed_in": "r²SCAN", "starting_structure": "a calculated one from the Alexandria database"}, "ground_state": {"method": "r²SCAN", "program": "our DFT code", "energy_above_hull_meV_per_atom": 58, "magnetic_order": "none"}, "notes_on_the_results": {"notes": ["The gradient at Ni1 and Ni2 is less sure than the known error says. In our repeats of gradients over 0.3 × 10²¹ V/m² that passed our other checks, our DFT code's and VASP's sizes differed by over a quarter at 17 of 48 sites of Ni and 12 of 44 of Ir, against 4% of all others.", "At Ni1, Ni2, Sn1 and Sn2, a coarser mesh of k-points may change the gradient by up to a quarter, or by 0.04 × 10²¹ V/m² where it is small.", "Where the asymmetry is near 1, Vzz's sign and axis say little."]}, "run_times": {"this_property": ["Our DFT code, r²SCAN single point with electric field gradients, 2 runs (18 atoms): 21 s (256 k-points) and 47 s (576 k-points) on 16 vCPUs (Intel Xeon)."]}}